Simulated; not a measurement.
{"formula": "LuBiCl6", "space_group": "C2", "property": "refractive index and optical absorption", "method": {"name": "r²SCAN+rVV10 by independent particles, moved to HSE06's gap, without excitons, local fields, phonons or spin–orbit coupling", "program": "dft", "known_error": "In our tests on 54 crystals with direct gaps over 1.2 eV, it missed the refractive index measured below the gap by 3% on average, while Abbe numbers were about a quarter too high, and absorption near the edge was often only half the measured."}, "notes": ["Local fields would lower the index and the absorption most for light polarised perpendicular to its layers. In our tests on four layered semiconductors, that index less the one within the layers was 0.2 to 0.6 too high, so a large birefringence may be half the real one, and a small one many times too small or of the wrong sign. If p, d or f levels of Bi form a band edge, spin–orbit coupling mixes them, which can shrink the spread between polarisations.", "The onsets share the error of HSE06's gap. In our tests on 56 compounds of Tl, Pb or Bi, HSE06 without spin–orbit coupling missed the measured gap by 0.5 eV on average, and was usually too wide.", "Coordinates of k are in the reciprocal axes of the conventional cell.", "The remaining notes are on the crystal's structure and ground state.", "Without spin–orbit coupling, the gap in r²SCAN+rVV10 of a compound of Pb, Bi or Po can be far wider than the real one, as it is in PbTe and Bi₂Te₃.", "With spin–orbit coupling a gap in r²SCAN+rVV10 is usually too narrow, so it needn't be nearer the real one than the gap without."], "caution": "Some of these results are doubtful; see the notes after them.", "structure": {"cell": {"a": 6.815, "b": 11.796, "c": 6.314, "beta": 110.92}, "sites": [["Lu", "2a", 0, 0, 0], ["Bi", "2a", 0, 0.6678, 0], ["Cl", "4c", 0.2274, 0.8414, 0.2543], ["Cl", "4c", 0.2332, 0.0051, 0.7546], ["Cl", "4c", 0.2467, 0.1542, 0.2491]], "relaxed_in": "r²SCAN+rVV10", "starting_structure": "a guess, made by putting other elements into another crystal's structure, and relaxing or resizing it with learned potentials"}, "values": {"refractive_index_at_long_wavelengths": 1.92, "electronic_permittivity": 3.68, "refractive_index_at_589_nm": 1.97, "refractive_index_at_589_nm_by_polarisation": {"perpendicular to the ab plane": 1.93, "along a": 1.99, "along b": 2.0}, "birefringence_at_long_wavelengths": 0.062, "birefringence_at_589_nm": 0.069, "abbe_number": 24, "onset_of_direct_absorption_at_1_per_μm_eV": 5.05, "onset_above_band_gap_eV": 0.04, "onset_of_direct_absorption_at_10_per_μm_eV": 5.1, "direct_absorption_at_589_nm_per_μm": 0, "efficiency_of_an_ideal_solar_cell_0.5_μm_thick_by_direct_absorption_percent": 0.0}, "ground_state": {"method": "r²SCAN+rVV10", "program": "dft", "energy_above_hull_meV_per_atom": 13, "magnetic_order": "none"}, "notes_on_the_results": {"notes": ["Every transition is moved up by 0.60 eV, which makes the least direct gap 5.05 eV, as in HSE06. The band gap in HSE06 is 5.01 eV, and without phonons nothing is absorbed between the two.", "The transition across r²SCAN+rVV10's least direct gap, at a point near k = (0.18, 0.02, 0.25), is allowed: its Kane energy 2|p|²/m is 1.17 eV, as a mean over polarisations.", "Some polarisation reaches 1 per μm at 5.05 eV, and at 5.21 eV all of them do, a spread of 0.15 eV. The first polarisation lies nearly perpendicular to the ab plane and the last along b, 90° apart.", "Up to 12 eV, the mean ε₂, smoothed by 0.1 eV, has 5 peaks, of which the lowest in energy and the most prominent are 6.8 at 5.7 eV, 6.0 at 7.1 eV, 3.6 at 9.7 eV and 3.4 at 10.9 eV.", "Spin–orbit coupling, which is left out, narrows the least direct gap by 1.13 eV, and may move the onsets by as much."]}, "run_times": {"this_property": ["HSE06 single point with band energies (8 atoms, 3×3×3 k-mesh, bands at 8 k-points): 19 s on 16 vCPUs (Intel Xeon).", "r²SCAN+rVV10 single point with independent-particle optics (8 atoms, 80 k-points, 89 bands, k·p interpolation between the k-points): 31 s on 4 vCPUs (AMD EPYC).", "r²SCAN+rVV10 single point with independent-particle optics (8 atoms, 80 k-points, 1 k-point for the optics, 26 empty bands): 26 s on 4 vCPUs (Intel Xeon).", "Together these used 8.9 vCPU-minutes."]}}